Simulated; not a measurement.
{"formula": "Mn2VO5", "space_group": "C2/c", "property": "altermagnetism and spin splitting", "method": {"name": "r²SCAN+U (U = 1.7 eV on Mn and 1 eV on V)", "program": "dft", "known_error": "Its classing of a given order agreed with a second analysis for all 137 antiferromagnets in our tests, and r²SCAN overstated the largest splitting by 40% in the one metal that we set against photoemission (Yang et al., arXiv:2405.12575)."}, "notes": ["These values belong to the calculated collinear order, which may well not be the real one, and another order would have others.", "A mean splitting is over a k-mesh with points where symmetry allows no splitting, which in our tests made it typically 5% too low, and can hide most of a small one.", "The remaining notes are on the crystal's structure and ground state.", "In our tests on oxides, the gap in r²SCAN with a U missed measured ones by 0.5 eV on average, and was about as often too wide as too narrow.", "r²SCAN+U can choose the wrong magnetic order, or give one to a crystal that really has none."], "structure": {"cell": {"a": 7.706, "b": 8.265, "c": 7.169, "beta": 120.38}, "sites": [["Mn", "4a", 0, 0, 0], ["Mn", "4c", 0.25, 0.25, 0], ["V", "4e", 0, 0.3857, 0.25], ["O", "4e", 0, 0.9052, 0.25], ["O", "8f", 0.0181, 0.2627, 0.072], ["O", "8f", 0.2086, 0.4884, 0.8657]], "relaxed_in": "r²SCAN+U (U = 1.7 eV on Mn and 1 eV on V)", "starting_structure": "a calculated one from the Alexandria database"}, "values": {"is_altermagnet": true, "largest_spin_moment_within_a_sphere_μB": 4.11, "wave_type": "d", "mean_splitting_in_the_top_1_eV_of_filled_states_eV": 0.08, "mean_splitting_in_the_bottom_1_eV_of_empty_states_eV": 0.091, "largest_splitting_in_those_filled_states_eV": 0.265, "is_clearly_below_other_sorts_of_order": null, "best_other_order_less_best_altermagnet_meV_per_magnetic_atom": 3.4}, "ground_state": {"method": "r²SCAN+U", "program": "dft", "energy_above_hull_meV_per_atom": 35, "magnetic_order": "antiferromagnetic"}, "notes_on_the_results": {"notes": ["In the calculated order, spins are opposed in all of the Mn1–Mn2 pairs at 2.83 Å and in all of the Mn1–Mn1 pairs at 3.58 Å. An element's sites are numbered as they come in the structure. The real crystal's pattern can be another.", "It is an altermagnet, of d-wave type. No translation or inversion takes one spin's atoms to the other's, but a twofold rotation does. So the two spins' bands are split, with a sign that changes across two surfaces through Γ. Of the orders that were searched, the best that isn't an altermagnet lies 4.3 meV per Mn higher. That compares the best order of each sort on the structure and k-points of the search's rougher runs, and so leaves out what each gains by relaxing. An order that alternates from cell to cell is no altermagnet. For each of the 5 distinct ways to double the cell, the one that is most like this order was also run, with no atom moved from this order's own relaxed structure. The lowest of those, which alternates across the (1 1 −1) planes, lies 3.4 meV per Mn higher. The energy that is given for the best other order counts the lowest of the doubled cells too.", "The splittings leave out spin–orbit coupling, and are between each band and the same band of the other spin at its k-point. The largest splitting found in the top 1 eV of the filled states is 0.27 eV, between −0.51 and −0.24 eV from the valence top, at a point near k = (0.4, 0.4, 0.3). Bands are paired in order of energy, which understates a splitting where they cross. Here k is in the reciprocal axes of the conventional cell."]}, "run_times": {"this_property": ["r²SCAN+U single point, 6 runs (spin-polarised): from 20 s (16 atoms, 128 k-points) to 63 s (32 atoms, 64 k-points) on 16 vCPUs (AMD EPYC), summing to 4.6 min."]}}